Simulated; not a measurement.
{"film": "amorphous InGaZnO₄ of low density (5.53 g/cm³)", "defect": "one H in an oxygen vacancy", "method": "Plane-wave PAW DFT in VASP 6.6.1, with the potentials In_d, Ga_d_GW, Zn, O and H, at 450 eV, in a periodic amorphous cell of about 72 metal atoms, made self-consistent at the one k-point (¼, ¼, ¼). Each run begins with a rough one in PBEsol, which in a charged cell gives a BRMIX warning, as it starts from neutral atoms. Every run is a single point at a structure that r²SCAN relaxed in our DFT code, in a cell that a learned potential had quenched. A defect's structure is a minimum from a search about one site. It needn't be the lowest there, nor its charge the stable one. The cell has one defect for about 100 O, and a uniform background cancels any charge. Its O are matched to the perfect film's by the least movement, which also names any vacant site, and a distance from the defect is from the nearest of that site and its H. r²SCAN and LAK are meta-GGAs, and HSE06 is a screened hybrid. A hyperfine coupling, as ESR or ENDOR sees it, is between the cell's one unpaired electron and a nucleus, with the atoms at rest, scalar relativity and no spin–orbit coupling. It has an isotropic (Fermi contact) part and a dipolar one, and its principal values include both. The core's polarisation is included for O, and left out for the metals. The nuclear g-factors are 5.586 for ¹H, −0.758 for ¹⁷O, 1.231 for ¹¹⁵In, 1.344 for ⁶⁹Ga and 0.350 for ⁶⁷Zn, from PySCF's table. An atom's spin is that within its own sphere, so the atoms' spins add up to less than one, and H's small sphere holds only about 37% of a neutral H atom's. The spread is the share of the atoms over which the spin lies, by the participation ratio of their spins' sizes. The pattern's standard deviation is that in field of all the ESR lines together, resolved splittings included, from the couplings of all the cell's In, Ga and H, taken as those isotopes, over all directions, at a g of 2 and in a much greater field. It isn't one line's width, and where one nucleus gives most of it, ESR may see separate lines. In, Ga and Zn count as bonded to O within 2.65, 2.35 and 2.5 Å, and to H within 2.45, 2.2 and 2.25, and H to O within 1.3.", "film's_making": "The film is modelled by 8 cubic, periodic and stoichiometric cells of 168 atoms, with no surface and no hydrogen of their own. A learned potential cooled each from a melt, at 10 K/ps from 1,900 to 700 K, in a swollen box that it then released, which left it less dense, with wider voids. r²SCAN relaxed the cells to zero pressure, though a cube keeps a shear stress of about 1 GPa, and aged them: it put a vacancy (neutral, and +2) or a proton at each O, or a hydride beside each metal atom, relaxed, undid that and relaxed again, and kept any form that was over 0.04 eV lower with no O–O or metal–metal bond. A wider search can still find lower ones. A sputtered or ALD film isn't made so, and its structure may differ.", "known_errors": "Such a form is almost never the stable one, and many sites have none. Of about 2,100, 99% lay over the mean of the two neighbouring charges in HSE06, and a neutral H atom by 1.7 to 3.2 eV. In eight small radicals in r²SCAN, each element's largest principal values were on average within 3% of those of PySCF with all electrons. In another, whose spin lies in a p orbital of O, r²SCAN's isotropic part there was 50% too large, and HSE06's 4%. At a Zn with spin in its d shell, the core's term that is left out can exceed the isotropic coupling. In six defects' cells in r²SCAN, four k-points moved the largest isotropic coupling by at most 3%, though in three the gap closed, so a larger cell, which wasn't tried, might not hold the electron so. LAK's and HSE06's values are at r²SCAN's structure, and would differ at their own. No second code has repeated a film.", "lab_check": "Against the largest principal values at ten nuclei, of interstitial Zn in ZnSe, H in CaF₂, muonium in MgO and the radicals ZnH, GaO and InO, HSE06's median miss was 5%, with eight within 30%, which passes our bars of 15% and three quarters. r²SCAN's was 5%, and LAK's 6%. But the only Ga and In among them, in GaO and InO, were 46 and 68% too small in HSE06, 30 and 44% in r²SCAN, and 10 and 12% in LAK. We found no measured coupling of a vacancy, or in a film.", "series": "Hyperfine couplings: single H atoms in oxygen vacancies in amorphous InGaZnO₄ of low density (5.53 g/cm³)", "cell": {"name": "cell 5, site 99", "atoms_with_no_defect": "In24 Ga24 Zn24 O96", "side_Å": 13.09, "film's_density_g/cm³": 5.53}, "charge": "0", "hydrogen_is": "H on metal", "metals_about_the_vacant_site_in_the_perfect_film": "In2Ga", "atoms_within_4_Å_of_the_defect_or_described_below,_by_their_numbers_in_this_cell,_xyz_in_Å": "the vacant site: -0.26 0.01 0.04; H 167: 0.00 0.00 0.00; Ga 27: 0.77 1.30 0.34; In 12: -2.46 -1.25 0.67; O 93: -0.63 2.50 0.90; O 145: -2.89 0.64 -0.14; O 166: 0.47 -2.66 0.48; O 74: 2.11 1.22 1.59; Ga 29: -2.31 1.71 1.24; O 134: 1.41 2.27 -1.19; O 147: -2.07 0.22 2.33; O 161: 2.81 -1.00 -0.10; O 116: -1.91 -2.19 -1.22; Zn 61: 2.39 -0.72 1.77; Zn 58: 2.12 -2.74 -0.58; Ga 45: -0.01 -2.79 2.20; O 85: -0.26 -0.38 -3.52; In 20: 1.02 1.32 -3.18; O 159: -1.84 -2.57 2.18; O 92: 1.28 -1.87 3.11; Zn 55: -0.09 3.51 -1.63; Ga 28: 3.60 -0.28 -1.57; In 5: -2.22 -1.21 -3.16; O 124: 2.55 -0.08 -3.07; In 16: 2.80 -0.14 -5.18; In 2: 0.76 -2.38 -4.01", "about_this_form": ["In r²SCAN this form's highest filled level lies over the conduction edge or within 0.3 eV of it, so in a larger cell the band may take its electrons."], "electrons": "one more than O²⁻, OH⁻, H⁻ and H₂ need", "spin's_spread": {"r²SCAN": 0.06, "LAK": 0.051, "HSE06": 0.04}, "atom_with_the_most_spin_in_its_sphere": {"r²SCAN": "In 20", "LAK": "In 20", "HSE06": "In 20"}, "nuclei,_which_are_any_H_and_the_atoms_with_the_most_spin_or_contact_density": [{"nucleus": "¹H of atom 167", "neighbours_(and_how_many_O_each_metal_has)": "Ga at 1.55 Å (3 O); nearest O at 2.73 and 2.74 Å", "spin_in_s,_p_and_d": {"r²SCAN": "0.004 0.000 0.000", "LAK": "0.004 0.000 0.000", "HSE06": "0.003 0.000 0.000"}, "isotropic_coupling_MHz": {"r²SCAN": 14.6, "LAK": 13.6, "HSE06": 11.6}, "principal_values_MHz": {"r²SCAN": [13.6, 14.3, 15.8], "LAK": [12.5, 13.3, 14.9], "HSE06": [10.5, 11.2, 13.1]}}, {"nucleus": "¹¹⁵In of atom 20", "neighbours": "O at 2.08, 2.15, 2.25 and 2.30 Å; nearest metal Zn at 2.91 Å", "from_the_defect_Å": 3.59, "in_the_perfect_film": "O at 2.05, 2.12, 2.15, 2.19 and 2.29 Å; nearest metal Ga at 2.96 Å", "moved_from_there_Å": 2.73, "spin_in_s,_p_and_d": {"r²SCAN": "0.144 0.046 -0.002", "LAK": "0.161 0.054 -0.006", "HSE06": "0.184 0.049 0.000"}, "isotropic_coupling_MHz": {"r²SCAN": 4630, "LAK": 4965, "HSE06": 5343}, "principal_values_MHz": {"r²SCAN": [4581, 4584, 4725], "LAK": [4905, 4908, 5082], "HSE06": [5285, 5289, 5456]}}, {"nucleus": "¹⁷O of atom 134", "neighbours_(and_how_many_O_each_metal_has)": "Ga at 1.92 Å (3 O), Zn at 1.99 Å (4 O), Zn at 2.13 Å (4 O), In at 2.25 Å (4 O)", "from_the_defect_Å": 2.93, "in_the_perfect_film": "Ga at 1.86 Å (4 O), Zn at 1.88 Å (4 O), Zn at 1.98 Å (4 O)", "moved_from_there_Å": 0.38, "spin_in_s,_p_and_d": {"r²SCAN": "0.011 0.052 0.000", "LAK": "0.012 0.058 0.000", "HSE06": "0.013 0.058 0.000"}, "isotropic_coupling_MHz": {"r²SCAN": -103, "LAK": -110, "HSE06": -120}, "principal_values_MHz": {"r²SCAN": [-93, -93, -124], "LAK": [-100, -100, -131], "HSE06": [-108, -109, -145]}}, {"nucleus": "¹⁷O of atom 85", "neighbours_(and_how_many_O_each_metal_has)": "In at 2.15 Å (4 O), In at 2.16 Å (6 O), Zn at 2.27 Å (5 O), In at 2.29 Å (5 O)", "from_the_defect_Å": 3.55, "in_the_perfect_film": "In at 2.08 Å (6 O), In at 2.12 Å (5 O), In at 2.22 Å (6 O)", "moved_from_there_Å": 0.33, "spin_in_s,_p_and_d": {"r²SCAN": "0.008 0.042 0.000", "LAK": "0.009 0.048 0.000", "HSE06": "0.010 0.046 0.000"}, "isotropic_coupling_MHz": {"r²SCAN": -77, "LAK": -78, "HSE06": -88}, "principal_values_MHz": {"r²SCAN": [-68, -69, -93], "LAK": [-69, -70, -95], "HSE06": [-78, -79, -107]}}, {"nucleus": "⁶⁷Zn of atom 55", "neighbours": "O at 1.93, 1.99, 2.02 and 2.14 Å; nearest metal Zn at 2.71 Å", "from_the_defect_Å": 3.87, "in_the_perfect_film": "O at 1.88, 1.95, 2.05 and 2.11 Å; nearest metal Zn at 2.71 Å", "moved_from_there_Å": 0.21, "spin_in_s,_p_and_d": {"r²SCAN": "0.005 0.001 0.003", "LAK": "0.005 0.001 0.003", "HSE06": "0.006 0.002 0.003"}, "isotropic_coupling_MHz": {"r²SCAN": 24.2, "LAK": 21.2, "HSE06": 26.1}, "principal_values_MHz": {"r²SCAN": [23.0, 24.0, 25.5], "LAK": [19.9, 20.9, 22.7], "HSE06": [24.8, 25.8, 27.7]}}, {"nucleus": "¹¹⁵In of atom 16", "neighbours": "O at 2.10, 2.13, 2.13, 2.14 and 2.18 Å; nearest metal Zn at 2.96 Å", "from_the_defect_Å": 5.89, "in_the_perfect_film": "O at 2.06, 2.09, 2.13, 2.24 and 2.32 Å; nearest metal Zn at 3.03 Å", "moved_from_there_Å": 0.48, "spin_in_s,_p_and_d": {"r²SCAN": "0.008 0.000 0.000", "LAK": "0.007 0.000 0.000", "HSE06": "0.008 0.001 0.000"}, "isotropic_coupling_MHz": {"r²SCAN": 258, "LAK": 202, "HSE06": 229}, "principal_values_MHz": {"r²SCAN": [257, 257, 259], "LAK": [201, 202, 204], "HSE06": [227, 228, 230]}}, {"nucleus": "¹¹⁵In of atom 2", "neighbours": "O at 2.01, 2.16, 2.17, 2.22 and 2.29 Å; nearest metal In at 3.25 Å", "from_the_defect_Å": 4.72, "in_the_perfect_film": "O at 2.10, 2.10, 2.13, 2.22, 2.25 and 2.61 Å; nearest metal In at 3.11 Å", "moved_from_there_Å": 0.2, "spin_in_s,_p_and_d": {"r²SCAN": "0.005 0.002 0.000", "LAK": "0.005 0.002 0.000", "HSE06": "0.006 0.002 0.001"}, "isotropic_coupling_MHz": {"r²SCAN": 170, "LAK": 137, "HSE06": 157}, "principal_values_MHz": {"r²SCAN": [167, 168, 175], "LAK": [134, 135, 142], "HSE06": [153, 154, 162]}}, {"nucleus": "¹¹⁵In of atom 5", "neighbours": "O at 2.13, 2.16, 2.18, 2.20, 2.24 and 2.42 Å; nearest metal Zn at 3.27 Å", "from_the_defect_Å": 3.95, "in_the_perfect_film": "O at 2.08, 2.10, 2.19, 2.20, 2.21 and 2.56 Å; nearest metal In at 3.26 Å", "moved_from_there_Å": 0.11, "spin_in_s,_p_and_d": {"r²SCAN": "0.005 0.001 0.000", "LAK": "0.005 0.001 0.000", "HSE06": "0.006 0.002 0.000"}, "isotropic_coupling_MHz": {"r²SCAN": 164, "LAK": 130, "HSE06": 157}, "principal_values_MHz": {"r²SCAN": [162, 162, 168], "LAK": [127, 128, 134], "HSE06": [155, 155, 162]}}], "ESR_pattern's_standard_deviation_mT": {"whole": {"r²SCAN": 477.3, "LAK": 510.8, "HSE06": 549.7}, "without_the_nucleus_that_adds_most": {"r²SCAN": 45.6, "LAK": 35.7, "HSE06": 38.9}}, "run_times": ["r²SCAN single point with spin, and hyperfine couplings, in VASP (168 atoms): 3,230 s on 16 vCPUs (AMD EPYC).", "LAK single point with spin, and hyperfine couplings, in VASP (168 atoms): 2,587 s on 16 vCPUs (Intel Xeon).", "HSE06 single point with spin, and hyperfine couplings, in VASP (168 atoms): 3,058 s on 32 vCPUs (AMD EPYC)."]}